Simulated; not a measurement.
{"formula": "MgNiSb", "space_group": "Pnma", "property": "relaxed structure and formation energy", "method": {"name": "r²SCAN", "program": "dft", "known_error": "On compounds other than oxides and halides in our tests, it missed measured formation enthalpies by 0.06 eV per atom and volumes by 1.6% on average. Its competing phases and elements may have used any of our builds. Put on one zero, their energies agreed within 0.13 meV per atom in nine of ten, but about one magnetic run in fifty ended in another state."}, "notes": ["A learned potential took the relaxation's first steps, and DFT finished it. No distortion of lower symmetry was looked for, except any that an order of spins or orbitals brings, so the crystal may be unstable against one.", "The values with spin–orbit coupling rest on a further run, with no atom moved. All the others leave it out.", "The hull is built from a list of measured and predicted phases of these elements, in the same method. Most of those were relaxed by a learned potential and then loosely by DFT, which in a few left the potential's cell as it was.", "In our tests the cohesive energies of 22 transition metals missed by 0.4 eV per atom on average, and a compound carries its elements' errors in proportion.", "The states at the Fermi level are averaged over about 0.1 eV.", "The formation energy is relative to hcp Mg, ferromagnetic fcc Ni and rhombohedral Sb."], "values": {"formation_energy_eV_per_atom": -0.332, "energy_above_hull_meV_per_atom": 108, "cohesive_energy_eV_per_atom": 3.3, "band_gap_eV": 0.0, "states_at_fermi_level_per_eV_per_atom": 0.47, "unenhanced_sommerfeld_coefficient_mJ_per_K2_per_mol_of_atoms": 1.1, "density_g_per_cm3": 6.24, "volume_Å3_per_atom": 18.17, "magnetic_order": "none", "formation_energy_with_spin_orbit_eV_per_atom": -0.329, "band_gap_with_spin_orbit_eV": 0.0, "states_at_fermi_level_with_spin_orbit_per_eV_per_atom": 0.47, "dimensions_of_bonding": 3, "is_polar": false, "nearest_neighbours_Å": {"Ni–Sb": 2.55, "Mg–Ni": 2.63}, "neighbours": {"Mg": "3 Ni (1 at 2.63 and 2 at 2.71 Å) and 5 Sb (1 at 2.91, 2 at 2.94 and 2 at 3.08 Å) [1 more Sb at 3.22 Å]", "Ni": "4 Sb (1 at 2.55, 2 at 2.59 and 1 at 2.63 Å), 3 Mg (1 at 2.63 and 2 at 2.71 Å) and 2 Ni at 2.76 Å", "Sb": "4 Ni (1 at 2.55, 2 at 2.59 and 1 at 2.63 Å) and 5 Mg (1 at 2.91, 2 at 2.94 and 2 at 3.08 Å) [1 more Mg at 3.22 Å]"}, "shortest_distances_of_other_pairs_Å": {"Mg–Mg": 3.61}, "lowest_mixture_of_other_formulas": [{"formula": "Mg4Ni5Sb4", "space_group": "R3m", "share_of_atoms": 0.788, "formation_energy_eV_per_atom": -0.375, "structure_is_from": "OQMD"}, {"formula": "Mg3Sb2", "space_group": "Ia-3", "share_of_atoms": 0.151, "formation_energy_eV_per_atom": -0.517, "structure_is_from": "the Materials Project"}, {"formula": "NiSb", "space_group": "P6_3/mmc", "share_of_atoms": 0.061, "formation_energy_eV_per_atom": -0.255, "structure_is_from": "the Materials Project"}], "energy_above_that_mixture_meV_per_atom": 58}, "structure": {"cell": {"a": 7.421, "b": 4.188, "c": 7.015}, "sites": [["Mg", "4c", 0.0045, 0.25, 0.2099], ["Ni", "4c", 0.3968, 0.25, 0.9327], ["Sb", "4c", 0.2395, 0.25, 0.5962]], "relaxed_in": "r²SCAN", "before_relaxation": {"source": "a calculated one from the Open Quantum Materials Database", "space_group": "Pnma", "cell": {"a": 7.474, "b": 4.233, "c": 7.004}, "sites": [["Mg", "4c", 0.0072, 0.25, 0.2069], ["Ni", "4c", 0.396, 0.25, 0.9343], ["Sb", "4c", 0.2387, 0.25, 0.5981]]}}, "notes_on_the_results": {"notes": ["The crystal lies 108 meV per atom above another structure of this formula, one from the Materials Project in space group F-43m. That structure has a formation energy of −0.439 eV per atom and 18.3 Å³ per atom, and is listed with 3 atoms in its primitive cell. On its own mesh of k-points, that structure's gap is zero in r²SCAN. The Materials Project or the COD lists a sample in that space group.", "The Mg₃Sb₂ in the mixture lies 21 meV per atom below its usual form, which is in space group P-3m1 (COD 1539534).", "No lower state came from starting with parallel or opposed spins."]}, "run_times": {"relaxation_and_ground_state": ["The learned potential PET-OMat, first guess at the structure, which DFT may not use (12 atoms): 8 s on 4 vCPUs (AMD EPYC).", "r²SCAN single point, 9 runs (12 atoms): from 18 s (160 k-points, light settings) to 63 s (160 k-points, spin-polarised, light settings) on 4 vCPUs (Intel Xeon), summing to 6.0 min.", "r²SCAN single point, 3 runs (spin-polarised, light settings): from 17 s (12 atoms, 160 k-points) to 30 s (24 atoms, 96 k-points) on 16 vCPUs (Intel Xeon), summing to 70 s.", "r²SCAN relaxation, 2 runs (12 atoms): 11 s (168 k-points, 6 steps) and 17 s (400 k-points, 5 steps) on 16 vCPUs.", "r²SCAN single point with band energies (12 atoms, 224 k-points, bands at 198 k-points): 20 s on 16 vCPUs (Intel Xeon).", "r²SCAN single point with density of states (12 atoms, 108 k-points, 864-point k-mesh for the density of states): 10 s on 16 vCPUs (Intel Xeon).", "r²SCAN+SOC single point with density of states (12 atoms, 108 k-points, 864-point k-mesh for the density of states): 71 s on 16 vCPUs (Intel Xeon).", "Together these used 77 vCPU-minutes."]}}